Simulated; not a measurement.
{"formula": "InAlP2", "space_group": "I-42d", "property": "infrared spectrum", "method": {"name": "r²SCAN, from the harmonic vibrations at Γ and the Born charges", "program": "dft", "known_error": "In our tests of r²SCAN on 200 measured infrared and Raman lines of 41 crystals, half of the frequencies were within 1.6% and nine in ten within 7%, soft ones worst, but no intensity was compared with a measurement."}, "notes": ["By symmetry, the optical modes are A1 + 3B1, seen in Raman spectra alone; 3B2 + 6E, seen in both Raman and infrared spectra; and 2A2, seen in neither.", "The lines are at their harmonic, transverse frequencies. Stability away from Γ wasn't calculated. Only some are described one by one, mostly the strongest. Intensities are areas, averaged over directions and for a mole of the formula as it's written. A relative one has the largest as 100. Brackets give the direction of the field that is absorbed. Only the main shares of the kinetic energy are given. A line with no motion named may still stretch bonds.", "The remaining notes are on the crystal's structure and ground state.", "The gap in r²SCAN is typically 20 to 30% too narrow, by our tests."], "values": {"infrared_active_lines": 9, "strongest_line_cm-1": 422, "its_intensity_km_per_mol": 660, "total_intensity_km_per_mol": 1820, "highest_polar_longitudinal_frequency_cm-1": 471, "lines": [{"frequency_cm-1": 86, "symmetry": "E (⊥ c)", "relative_intensity": 0, "raman_active": true, "kinetic_energy": "In 81%, P 15%"}, {"frequency_cm-1": 164, "symmetry": "E (⊥ c)", "relative_intensity": 5, "raman_active": true, "kinetic_energy": "Al 41%, P 37%, In 23%"}, {"frequency_cm-1": 248, "symmetry": "E (⊥ c)", "relative_intensity": 9, "raman_active": true, "kinetic_energy": "P 38%, Al 37%, In 26%"}, {"frequency_cm-1": 312, "symmetry": "E (⊥ c)", "relative_intensity": 21, "raman_active": true, "kinetic_energy": "P 86%"}, {"frequency_cm-1": 324, "symmetry": "B2 (∥ c)", "relative_intensity": 34, "raman_active": true, "kinetic_energy": "P 85%"}, {"frequency_cm-1": 389, "symmetry": "E (⊥ c)", "relative_intensity": 49, "raman_active": true, "kinetic_energy": "Al 55%, P 44%", "motion": "stretches Al–P"}, {"frequency_cm-1": 422, "symmetry": "E (⊥ c)", "relative_intensity": 100, "raman_active": true, "kinetic_energy": "Al 51%, P 49%", "motion": "stretches Al–P"}, {"frequency_cm-1": 439, "symmetry": "B2 (∥ c)", "relative_intensity": 56, "raman_active": true, "kinetic_energy": "P 53%, Al 47%", "motion": "stretches Al–P"}], "all_absorbing_lines_cm-1": [86, 125, 164, 248, 312, 324, 389, 422, 439], "their_relative_intensities": [0, 2, 5, 9, 21, 34, 49, 100, 56]}, "structure": {"cell": {"a": 5.691, "c": 11.327}, "sites": [["In", "4a", 0, 0, 0], ["Al", "4b", 0, 0, 0.5], ["P", "8d", 0.2773, 0.25, 0.125]], "relaxed_in": "r²SCAN", "starting_structure": "a calculated one from the Alexandria database"}, "ground_state": {"method": "r²SCAN", "program": "dft", "energy_above_hull_meV_per_atom": 0, "magnetic_order": "none"}, "notes_on_the_results": {"notes": ["The Born charges, as means over directions and each element's atoms, are 2.51 for In, 2.28 for Al and −2.40 for P."]}, "run_times": {"this_property": ["r²SCAN DFPT Γ-point phonons, permittivity and Born charges with their ground state (8 atoms, 75 k-points, 144-point k-mesh for the field's response in a reduced basis): 65 s on 16 vCPUs (AMD EPYC)."]}}